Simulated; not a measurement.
{"formula": "Rb3UCl7", "space_group": "Cm", "property": "electric field gradients and quadrupole couplings", "method": {"name": "r²SCAN+U (U = 1 eV on uranium)", "program": "dft", "known_error": "In our tests on 74 crystals, none a known magnet or with a U, 83 quadrupole couplings lay typically 10% from the measured ones, but small ones can be far off, and in four salts with nearly degenerate d orbitals Fe's Mössbauer splittings were mostly 1.6 to 3 times too large."}, "notes": ["The gradients are for atoms at rest. Vzz is the tensor's principal value of largest size. A coupling is the size of eQVzz/h, for the isotope's tabulated quadrupole moment Q (Stone, IAEA, INDC(NDS)-0833, 2021). A site's number counts its element's sites in the structure's order.", "Spin–orbit coupling is left out, which can move the gradients at and beside U. In our tests it moved some heavy elements' by next to nothing, and Bi's in Bi₂Se₃ by over half.", "The gradients are those of the magnetic state, whose order, uneven filling of the orbitals or slight distortion can give a site a gradient or an asymmetry that the structure's symmetry forbids. Where it makes a site's atoms differ, the largest is given. An NQR line leaves out the hyperfine field of that order, which would split it.", "The remaining notes are on the crystal's structure and ground state.", "The ground state's moments on uranium are the spins alone, without the orbital moments that spin–orbit coupling brings. The real moments on uranium, and their order, may be quite different, or they may vanish.", "In our tests on UO₂, CeO₂ and CeF₃, the gap in r²SCAN+U was about 1 to 3 eV too narrow (against the measured gaps in Chen and Kaltsoyannis, J. Phys. Chem. C 126, 11426, 2022; Lukens et al., Chemical Science, 2023; and Itoh et al., Journal of Luminescence, 2009).", "With spin–orbit coupling a gap in r²SCAN+U is usually too narrow, so it needn't be nearer the real one than the gap without.", "r²SCAN+U can choose the wrong magnetic order, or give one to a crystal that really has none."], "caution": "Some of these results are doubtful; see the notes after them.", "values": {"sites": {"Rb1": {"Vzz_1e21_V_per_m2": 1.37, "asymmetry": 0.19, "isotope": "87Rb", "quadrupole_coupling_size_MHz": 4.41, "highest_NQR_line_MHz": 2.22}, "Rb2": {"Vzz_1e21_V_per_m2": -2.13, "asymmetry": 0.24, "isotope": "87Rb", "quadrupole_coupling_size_MHz": 6.87, "highest_NQR_line_MHz": 3.47}, "U": {"Vzz_1e21_V_per_m2": null}, "Cl1": {"Vzz_1e21_V_per_m2": 6.76, "asymmetry": 0.77, "Vzz_axis": "towards a neighbouring U", "isotope": "35Cl", "quadrupole_coupling_size_MHz": 13.3, "highest_NQR_line_MHz": 7.3}, "Cl2": {"Vzz_1e21_V_per_m2": 4.97, "asymmetry": 0.13, "Vzz_axis": "towards a neighbouring U", "isotope": "35Cl", "quadrupole_coupling_size_MHz": 9.83, "highest_NQR_line_MHz": 4.93}, "Cl3": {"Vzz_1e21_V_per_m2": 4.39, "asymmetry": 0.74, "Vzz_axis": "towards a neighbouring U", "isotope": "35Cl", "quadrupole_coupling_size_MHz": 8.67, "highest_NQR_line_MHz": 4.71}, "Cl4": {"Vzz_1e21_V_per_m2": 5.86, "asymmetry": 0.83, "Vzz_axis": "towards a neighbouring U", "isotope": "35Cl", "quadrupole_coupling_size_MHz": 11.6, "highest_NQR_line_MHz": 6.42}, "Cl5": {"Vzz_1e21_V_per_m2": 6.19, "asymmetry": 0.96, "Vzz_axis": "towards a neighbouring U", "isotope": "35Cl", "quadrupole_coupling_size_MHz": 12.2, "highest_NQR_line_MHz": 7.0}}}, "structure": {"cell": {"a": 11.059, "b": 10.233, "c": 8.399, "beta": 126.76}, "sites": [["Rb", "2a", 0, 0, 0], ["Rb", "4b", -0.0111, 0.2726, 0.4108], ["U", "2a", 0.4456, 0, 0.8599], ["Cl", "2a", 0.1524, 0, 0.4851], ["Cl", "2a", 0.2972, 0, 0.0182], ["Cl", "2a", 0.6275, 0, 0.7518], ["Cl", "4b", 0.135, 0.3343, 0.1662], ["Cl", "4b", 0.3773, 0.246, 0.7041]], "relaxed_in": "r²SCAN+U (U = 1 eV on uranium)", "starting_structure": "a calculated one from the Alexandria database"}, "ground_state": {"method": "r²SCAN+U", "program": "dft", "energy_above_hull_meV_per_atom": 30, "magnetic_order": "ferromagnetic", "kind_of_order_is_decided_in_this_method": false}, "notes_on_the_results": {"notes": ["In 10²¹ V/m², Vzz comes out as +6.82 (asymmetry 0.78) at U. That isn't given as a value, since the f shell may be partly filled, and this calculation can't be relied on for which of its orbitals are filled.", "By Löwdin's projections, Cl1's p orbital along the axis of Vzz holds 1.80 electrons, and the two across it 1.92 each on average; Cl4's p orbital along the axis of Vzz holds 1.76 electrons, and the two across it 1.89 each on average; Cl5's p orbital along the axis of Vzz holds 1.76 electrons, and the two across it 1.89 each on average. These counts move charge from anions to cations, so they compare only between sites with like neighbours, and to about 0.03 electron. In our tests an imbalance of under 0.2 electron followed the gradient poorly.", "Where the asymmetry is near 1, Vzz's sign and axis say little.", "The remaining notes are on the crystal's structure and ground state.", "The magnetic order is undecided, since the lowest states are too close to rank with confidence. The spins lie 7.5 Å or more apart and hardly couple, so they would be paramagnetic at all but the lowest temperatures.", "The electrons with a U may settle in several states, and this is the lowest that a search found in this cell."]}, "run_times": {"this_property": ["r²SCAN+U single point with electric field gradients (11 atoms, 128 k-points, spin-polarised): 46 s on 16 vCPUs (Intel Xeon).", "r²SCAN+U single point (11 atoms, 128 k-points, spin-polarised): 74 s on 16 vCPUs (Intel Xeon).", "Together these used 32 vCPU-minutes."]}}